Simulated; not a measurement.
{"formula": "AgBi2RuO8", "space_group": "Cmmm", "property": "altermagnetism and spin splitting", "method": {"name": "r²SCAN", "program": "dft", "known_error": "Its classing of a given order agreed with a second analysis for all 137 antiferromagnets in our tests, so it is as sure as the calculated order and structure."}, "notes": ["These values belong to the calculated collinear order, which may well not be the real one, and another order would have others.", "In the calculated order, spins are opposed in all of the Ru–Ru pairs at 4.77 Å and in none at 6.72 Å. The real crystal's pattern can be another.", "The values leave out spin–orbit coupling.", "The remaining notes are on the crystal's structure and ground state.", "Without a U, r²SCAN can turn an insulating oxide or halide with moments into a metal.", "The magnetic orders were compared without spin–orbit coupling, which is strong on Ru, and can change which is lowest.", "r²SCAN can give a metal moments that are too large, or that the real one lacks, and can choose the wrong order."], "values": {"is_altermagnet": false, "largest_spin_moment_within_a_sphere_μB": 1.26}, "structure": {"cell": {"a": 6.719, "b": 6.762, "c": 6.888}, "sites": [["Ag", "2a", 0, 0, 0], ["Bi", "4l", 0, 0.5, 0.2529], ["Ru", "2d", 0, 0, 0.5], ["O", "4g", 0.3041, 0, 0], ["O", "4h", 0.2912, 0, 0.5], ["O", "8n", 0, 0.1844, 0.2838]], "relaxed_in": "r²SCAN", "starting_structure": "a calculated one from the Alexandria database"}, "ground_state": {"method": "r²SCAN", "program": "dft", "energy_above_hull_meV_per_atom": 80, "magnetic_order": "antiferromagnetic"}, "notes_on_the_results": {"notes": ["It isn't an altermagnet, since a translation takes one spin's atoms to the other's, which makes the two spins' bands the same at every k-point. None of the orders that were searched is one.", "The remaining notes are on the crystal's structure and ground state.", "The crystal's relaxation began in space group P2/m with 12 atoms in the primitive cell, and ended within 0.03 Å of the higher symmetry of space group Cmmm."]}}